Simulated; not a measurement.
{"film": "Cu", "face": "Cu(111)", "precursor": "Cu(P(CH3)3)Cp", "co_reactants": ["N2O"], "abbreviations": {"CpH": "cyclopentadiene, C5H6", "Cp": "cyclopentadienyl, C5H5"}, "about": "A calculated cycle of thermal atomic layer deposition (ALD), in growth on one face of the film itself, so it says nothing of nucleation on another material. Its values are calculated, and use a measurement only where they say so. The precursor and the process may never have been tried, and volatility wasn't calculated. * marks an adsorbed species, (g) a gas and (s) a solid. Formulas show which atoms are joined, and no multiple bonds.", "caveat": "In rev-vdW-DF2's tests of this slab with Cl, CO and an adatom, a finer k-mesh than the energies' moved an energy of adsorption by up to 0.02 eV (1.4%), a wider cell (where the site was the same) by 0.03 eV (2.2%), and more held layers by 0.04 eV (3.0%), where the percentages are of those energies' mean size.", "series": ["Thermal ALD on Cu(111) with N2O, in which the metal's precursor changes", "Thermal ALD on Cu(111) from Cu(P(CH3)3)Cp, in which the co-reactant changes", "Thermal ALD from Cu(P(CH3)3)Cp and N2O, in which the film or its face changes"], "conditions": "Cu(P(CH3)3)Cp at 10 Pa for 2 s, then N2O at 100 Pa for 10 s, each followed by 5 s in vacuum.", "method": {"slab": "The slab was cut from the crystal at rev-vdW-DF2's lattice (a = 3.608 Å), and is 6.2 Å thick, with its lowest 50% of atoms held.", "dft": "Plane-wave PAW DFT in our DFT code. Each adsorbed fragment and each step was calculated alone on a slab about 11 to 14 Å wide. Learned potentials proposed poses and paths, and rev-vdW-DF2 gave the structures and the adsorbates' harmonic vibrations. r²SCAN+rVV10, optB88-vdW and RPBE are single points on those. optB88-vdW is close kin to rev-vdW-DF2, so their agreement shows little. RPBE has no dispersion, and can leave a molecule unbound on those structures, which acts as a false barrier to its landing, so its kinetics means little for bulky precursors.", "network": "The steps were listed by rule: the loss of each ligand, the scissions of small fragments, chosen transfers of H and of ligands, and the ways to volatile products. A step outside that list may be faster. A metal complex or silane that any of our cycles doses is taken only in the pose in which it lands, even where a step makes it on the face. Some have a form that is lower by 0.2 to about 2 eV, so such a step can be far too slow. A larger ligand breaks down only by the one or two routes that a rough search with the learned potential PET-MAD found easiest, and takes H in one order. That choice matters: for one Ru precursor, adding other cycles' carbon fragments cut the growth 7 to 600 times, and the precursor's own deposition thousands of times.", "rates": "Harmonic transition-state theory, on the adsorbates' own modes less a saddle's lowest, with those under 50 cm⁻¹ raised to that, and ideal gases with their full entropy. There's no tunnelling, and equivalent paths count once. Diffusion and a molecule's landing in its adsorbed state are assumed to have no barrier. An atom joins or leaves a solid, with no barrier, as a bare adatom. On a flat face a lone one usually lies well above the solid, so the last ligand may leave more easily at a real step or island. A metal atom can also do so with one of the face's O, as at a kink, and in a further run with one halogen. Either can give etching, which may or may not be real. Where DFT's layers of a compound film's own elements, or of Al or Zn, gather into islands, atoms also pass straight between those and the solids, which can speed etching as well as growth, though a step's values are a lone adatom's. Other atoms first have to leave theirs.", "simulation": "Our own mean-field rate equations, with 15 sites a nm² and nothing fitted to measurements, ran from the clean face for up to 100 cycles. Residues can go on building up for thousands, so even a growth that isn't marked as still changing may later fall, or stop. By-products never return, one with a metal, Si or B but no C or H leaves no faster than its vapour pressure in that functional allows (where it isn't also a reactant, and the calculated solids and 100 Pa of O2 can make it up; RPBE's is often many powers of ten above the others', and can give false etching), and the face keeps its structure. In a cycle, residues stay on top and block the face, and a solid that their chemical potentials favour is only noted. The precursor was also run by itself, on the steps that all its cycles on this face share, and once more with its metal's carbides, nitrides, oxides and phosphides free to grow and one atomic layer of the film within reach. Any carbon of its own can also become graphite, with no barrier, in a third such run, and in no other. In those three its own O, and its N except on a nitride, are crowded as its other fragments are. No other solid has a surface of its own, so the model can miss the growth of an oxide that ends a real window. The cycles ended sooner only where they repeated exactly, or were very slow to integrate. Any others are marked as still changing if their deposit varied by over 5% plus 0.005 atoms a nm² in the last 30, unless they swing. A swing's mean can depend on the time steps. Bare foreign adatoms that are under 1e-20 a site name no solid, unless the face also holds islands of them, or bare carbon chains.", "crowding": "A fragment's binding weakens as in DFT's layers of it, or of one with the same two or more atoms other than H, and steeply beyond the densest, which a small cell can make too sharp for a large ligand. Any other, and NH3, is raised by the layer's spreading pressure times its van der Waals footprint, and if it's volatile by at most its binding. Any attraction in DFT's layers is left out, unless single atoms gather into islands. A gas with a calculated vapour pressure counts as volatile above 1e-4 Pa, a sharp switch that can itself start or stop the growth. Only this cycle's own layers lend their curves, so another cycle on this face may crowd the same fragment differently. A molecule that may lie on top of the layer takes almost no room, so one that evaporates slowly can pile up past a layer. A metal complex's saddle is raised as its reactants are, and any other by the mean of its two sides. There are no hydrogen bonds between unlike species, so NH3 and H2O are hindered too much. In 5678 of our rev-vdW-DF2 calculations of a fragment or a saddle in a layer of another, made after this rule was chosen, the mean rise was 0.52 eV, and 0.80 eV by this rule, whose mean error was 0.50 eV (77% of the rises' mean size). 40% of those layers were of O, CO, Cl or F, and 75% on pure metals. A full layer can jam, since a step's products need their whole size in it, which can give a false lack of growth. Growth can be very sensitive to those sizes: making one residue 7% smaller cut one cycle's a hundredfold, and giving fragments that differ only in H their own sizes, in place of one, moved some onsets by over 200 K, in several functionals alike. The model also assumes that H crowds only H, that bare metal atoms crowd only each other, that a co-reactant's own O, N, halogen, Si, B, Al or Zn species crowd only each other (but for O beside a halide or oxide precursor), and that all the rest crowd each other. In DFT's layers those groups do crowd each other. The assumption stands in for a real layer's defects and for reactions on top of it, so the groups' amounts can add up to more than a real face holds. One further run has a single group. Where a layer was calculated in two cells, and its lone fragment binds more strongly in the wider one than in the narrower, that gain is left out, as is any smaller repulsion."}, "checks_against_measurements": ["This model missed our pass mark against published processes (70% of each outcome right, and temperatures within 50 K, better than guessing their median and 75% in order). So did an earlier version, whose cases guided its changes. It ran at its own doses, on flat faces, and is fitted to no case, but wasn't built blind to any. Growth counted, self-limited or not, at any temperature that the paper tried, unless one foreign solid stayed favoured. The figures are rev-vdW-DF2's. Its new cases are too few for a pass. Of 6 processes that grew the metal, it grew it in 3, but all of those are just old cases with one more dose. In 6 that grew an oxide or a nitride, it grew no metal, but nothing else either. For 7 precursors, its temperatures of decomposition were a mean 219 K from the published ones (42% of the absolute temperature; +162 K with its sign), or 120 K (23%; +40 K) if their carbon can become graphite, against 85 K for guessing their median. Many of the published ones are only upper bounds, and one is disputed. On the old cases, which are no test of the changes, it grew the metal in 19 of the 24 that did (RPBE in 4, and rev-vdW-DF2 in 2 if every adsorbate crowds every other), and wrongly in 3 of the 11 that didn't. It was off by 78 K (16%; +58 K) in 18 lowest reported temperatures of growth, against 47 K for guessing, and by 267 K (50%; +255 K) in 8 of decomposition, or 126 K (24%; +37 K) with graphite, against 86 K. Temperatures outside 50 to 650 °C count as those ends, and without graphite 9 of the 15 precursors didn't decompose below 650 °C. Most of the processes that grew the metal burn the ligands of Ru, Rh or Ir, and none confirms the model's growth from a chloride, or of a silicide or an aluminide.", "The model also missed our pass mark on published processes for Co, Cu, Ni, Pt, W and four nitrides, with no silicide or aluminide among them. They were listed beforehand, but the model was then changed after runs on closely related cycles, and a few weren't calculated. In rev-vdW-DF2 it grew the metal in 13 of 15 that did (7 if every adsorbate crowds every other, and 4 in RPBE), though two of those were only a Cu precursor's own decomposition. The count stayed at 13 until more of nitrogen's steps were added, which made it 14, but that came after these results had been seen, so the gain is no test. It grew the metal in just 2 of 12 more that had been set aside as poorer tests. It grew a conducting nitride in 2 of 10 that did, and only from 450 °C. Of 28 that gave an oxide, another nitride or nothing, it wrongly grew the conductor in 11 (4 with that crowding), and nothing in 14. With O₂ or O₃ as the only co-reactant, all 12 processes of Co, Cu, Ni and W really gave oxides, but it gave the metal in 7. It was off by a mean 122 K (23% of the absolute temperature; +89 K with its sign) in 11 lowest reported temperatures of growth, most of all on the nitrides, against 79 K for guessing their median. In 11 temperatures of decomposition, many only bounds and none on Cu or Ni, it was off by 264 K (51%; +264 K), or 135 K (26%; +84 K) with graphite, against 66 K. Those figures count as 650 °C the 2 that didn't grow below that, and the 7 that didn't decompose (1 with graphite).", "Against the tabulated enthalpies of 26 whole reactions of 12 precursors (halides, carbonyls and RuO₄), for each molecule of precursor, the mean absolute error was 1.57 eV (47% of the mean size) in rev-vdW-DF2, 1.59 (47%) in r²SCAN+rVV10, 1.94 (57%) in optB88-vdW and 1.76 (52%) in RPBE. Every one was too far uphill in every method, so the methods' spread doesn't show this error. VASP repeated three of them in all but RPBE, and was a further 0.05 to 0.36 eV uphill (2% to 13% of the error). In rev-vdW-DF2, 93 differences between them of over 0.3 eV (5.1 on average) were 15% off, and 95% had the right sign. So rev-vdW-DF2 missed our pass mark (0.5 eV and 15%). For 3 that burn two precursors' ligands, the mean absolute error was 5.53 eV (8.9% of the mean size) in rev-vdW-DF2, 4.46 (7.1%) in r²SCAN+rVV10, 5.67 (9.1%) in optB88-vdW and 4.88 (7.8%) in RPBE. So rev-vdW-DF2 missed our pass mark (the same).", "Against 15 barriers of small molecules on Ru, Rh, Ir and NiAl, derived from measurements (three are those of functionals that match molecular beams, one of them RPBE), the mean absolute error was 0.41 eV (46% of the mean size) in rev-vdW-DF2, 0.50 (55%) in r²SCAN+rVV10, 0.35 (39%) in optB88-vdW and 0.16 (18%) in RPBE. On average rev-vdW-DF2 put the 7 from the gas 0.56 eV (77%) too low, the 5 splittings on the surface 0.29 eV (31%) too low and the 3 recombinations 0.28 eV (22%) too high. In rev-vdW-DF2, 29 differences between them of over 0.2 eV (0.87 on average) were 58% off, and 86% had the right sign. So rev-vdW-DF2 missed our pass mark (0.2 eV and 25%, with differences under 50% off and 85% right in sign). RPBE met it. Trends between faces are barely tested. No measured case had a halogen, a precursor or a large ligand, or was on Mo or a silicide.", "Against 9 binding energies of H, O and small molecules on Ru, Rh and Ir, derived from measurements, the mean absolute error was 0.33 eV (29% of the mean size) in rev-vdW-DF2, 0.49 (43%) in r²SCAN+rVV10, 0.33 (29%) in optB88-vdW and 0.29 (25%) in RPBE. In rev-vdW-DF2, all of them were too strong. RPBE's error is mostly that of NH₃ and two alkanes, which it binds too weakly or not at all. In rev-vdW-DF2, 7 differences between them of over 0.2 eV (0.61 on average) were 25% off, and 100% had the right sign. So rev-vdW-DF2 missed our pass mark (0.2 eV and 25%, with differences under 50% off and 85% right in sign). Trends between faces are barely tested. No measured case had a halogen, a precursor or a large ligand, or was on Mo or a compound."], "this_network": {"fragments": 101, "steps": {"with a saddle": 175, "with no saddle on their lowest proposed path": 1, "with an estimated top": 4}, "layers": 20}, "how_steps_are_given": "Each functional's list is the reaction energy and the barrier (electronic, in eV), and log10 of the rate constant per second at 200, 300 and 400 °C. All are for the bare face, and count from reactants that lie apart, so crowding changes them. A rate is the constant times each reactant's coverage, and a landing's is for one site at its dose's pressure. The bonds and the prefactor are rev-vdW-DF2's, and the prefactor goes with the electronic barrier at 300 °C. The lists of fastest steps rank only scissions, chosen transfers and desorption, and not additions or most other reverse steps, which may be faster.", "cycle": {"simulation": "rev-vdW-DF2's at 325 °C", "outcome": "self-limited growth", "its last cycle's balance for each Cu atom, to two figures, without traces but with side reactions, which an endless supply of gas can make huge": "Cu(P(CH3)3)Cp(g) + 4.2 N2O(g) → Cu(s) + 0.14 CpH(g) + P(CH3)3(g) + 0.094 CH3CCH(g) + 0.14 CO2(g) + 0.59 C2H2(g) + 2.7 CO(g) + 4.2 N2(g) + 1.3 H2O(g)", "route": "One closed route along that cycle's net flows, for one unit of Cu. Others run beside it, so its net reaction needn't be the balance.", "net": {"reaction": "Cu(P(CH3)3)Cp(g) + 15/2 N2O(g) → Cu(s) + P(CH3)3(g) + 5 CO(g) + 15/2 N2(g) + 5/2 H2O(g)", "agreement": "The functionals agree on the sign at 300 °C, where they differ by up to 1.08 eV, or 5% of its mean size.", "by_other_methods": {"about": "Enthalpy at 298 K, partly from measurement. The gases and the solid's free atoms are in each method, in Gaussians, with rev-vdW-DF2's vibrations. The atoms condense by their elements' measured enthalpies of sublimation (CRC Handbook, 2000), and a compound forms from its elements in rev-vdW-DF2. It has no spin–orbit coupling, whose lowering of a heavy atom would put deposition further downhill. No rate or simulation uses it. Against the tabulated enthalpies of 12 reductions of gaseous halides and oxides by H₂, the mean absolute error was 0.46 eV (20% of the mean size) in ωB97M-V, 0.55 (23%) in ωB97M(2) and 0.35 (15%) in CCSD(T). So ωB97M-V missed our pass mark (0.5 eV and 15%). On the 26 reactions by which the slabs' methods were checked, the mean absolute error was 0.72 eV (21% of the mean size) in ωB97M-V, 0.85 (25%) in ωB97M(2) and 0.32 (9.4%) in CCSD(T). On the 3 that burn ligands, the mean absolute error was 1.68 eV (2.7% of the mean size) in ωB97M-V, 1.68 (2.7%) in ωB97M(2) and 0.32 (2.1%) in CCSD(T) (on the 1 that gave a value). No scored case had Rh or Ir.", "enthalpy_at_25_°C_eV": {"CCSD(T)": -20.02, "ωB97M-V": -20.19, "ωB97M(2)": -19.42}}}, "doses": [{"dose": "Cu(P(CH3)3)Cp", "sum": "Cu(P(CH3)3)Cp(g) → Cu(s) + P(CH3)3(g) + (Cp)*", "steps": [{"step": "Cu(P(CH3)3)Cp(g) → Cu(P(CH3)3)(Cp)*", "rev-vdW-DF2": [-1.71, 0.0, 3.8, 3.7, 3.7], "r²SCAN+rVV10": [-2.17, 0.0, 3.8, 3.7, 3.7], "optB88-vdW": [-1.86, 0.0, 3.8, 3.7, 3.7], "RPBE": [0.12, 0.12, -2.1, -1.7, -1.4]}, {"step": "Cu(P(CH3)3)(Cp)* → Cu(P(CH3)3)* + (Cp)*", "note": "Its lowest proposed path had no saddle. Any further barrier is the height of a pose on that path over the lowest one.", "rev-vdW-DF2": [-0.26, 0.03, 11.6, 11.7, 11.7], "r²SCAN+rVV10": [-0.29, 0.0, 12.2, 12.2, 12.1], "optB88-vdW": [-0.21, 0.09, 11.0, 11.2, 11.3], "RPBE": [-0.36, 0.08, 11.2, 11.3, 11.4], "log10_prefactor": 12.0}, {"step": "Cu(P(CH3)3)* → Cu* + P(CH3)3*", "rev-vdW-DF2": [0.17, 0.7, 5.1, 6.4, 7.3], "r²SCAN+rVV10": [0.14, 0.63, 5.8, 6.9, 7.7], "optB88-vdW": [0.17, 0.71, 5.0, 6.3, 7.2], "RPBE": [0.54, 1.05, 1.4, 3.3, 4.6], "bonds_at_the_saddle": "Cu–P 2.43 Å", "log10_prefactor": 12.5}, {"step": "P(CH3)3* → P(CH3)3(g)", "rev-vdW-DF2": [1.46, 1.46, 1.7, 4.2, 6.0], "r²SCAN+rVV10": [1.77, 1.77, -1.5, 1.5, 3.7], "optB88-vdW": [1.51, 1.51, 1.2, 3.8, 5.6], "RPBE": [0.48, 0.48, 12.2, 12.8, 13.1], "log10_prefactor": 17.1}, {"step": "Cu* → Cu(s)"}]}, {"dose": "N2O", "sum": "(Cp)* + 15/2 N2O(g) → 5 CO(g) + 15/2 N2(g) + 5/2 H2O(g)", "steps": [{"step": "N2O(g) → N2O*", "times": "15/2", "rev-vdW-DF2": [-0.15, 0.0, 5.1, 5.0, 5.0], "r²SCAN+rVV10": [-0.22, 0.0, 5.1, 5.0, 5.0], "optB88-vdW": [-0.2, 0.0, 5.1, 5.0, 5.0], "RPBE": [0.1, 0.1, 2.6, 3.0, 3.3]}, {"step": "N2O* → N2* + O*", "times": "15/2", "rev-vdW-DF2": [-1.95, 0.28, 8.3, 8.7, 9.0], "r²SCAN+rVV10": [-2.28, 0.14, 9.8, 10.0, 10.1], "optB88-vdW": [-2.05, 0.26, 8.5, 8.9, 9.2], "RPBE": [-1.7, 0.76, 3.2, 4.5, 5.4], "bonds_at_the_saddle": "N–O 1.31 Å", "log10_prefactor": 11.2}, {"step": "N2* → N2(g)", "times": "15/2", "rev-vdW-DF2": [0.07, 0.07, 12.5, 12.5, 12.5], "r²SCAN+rVV10": [0.1, 0.1, 12.2, 12.2, 12.2], "optB88-vdW": [0.1, 0.1, 12.2, 12.2, 12.2], "RPBE": [-0.06, 0.0, 13.0, 13.1, 13.1], "log10_prefactor": 13.1}, {"step": "(Cp)* + O* → cyclo[CCHCHCHCH]* + OH*", "times": "5", "rev-vdW-DF2": [0.6, 1.12, 2.3, 4.1, 5.4], "r²SCAN+rVV10": [0.58, 1.18, 1.6, 3.5, 4.9], "optB88-vdW": [0.62, 1.18, 1.6, 3.5, 4.9], "RPBE": [0.62, 1.15, 1.9, 3.8, 5.1], "bonds_at_the_saddle": "C–H 1.48 Å, H–O 1.20 Å", "log10_prefactor": 13.9}, {"step": "2 OH* → H2O* + O*", "times": "5/2", "rev-vdW-DF2": [0.55, 0.55, 8.4, 9.3, 9.9], "r²SCAN+rVV10": [0.78, 0.78, 5.9, 7.5, 8.5], "optB88-vdW": [0.56, 0.56, 8.3, 9.3, 9.8], "RPBE": [0.26, 0.34, 10.2, 10.7, 11.0], "bonds_at_the_saddle": "O–H 1.38 Å, H–O 1.11 Å", "log10_prefactor": 14.2}, {"step": "cyclo[CCHCHCHCH]* + O* → cyclo[CCH(O)CHCHCH]*", "times": "2", "rev-vdW-DF2": [0.2, 0.86, 3.6, 5.2, 6.3], "r²SCAN+rVV10": [0.41, 1.07, 1.3, 3.4, 4.8], "optB88-vdW": [0.16, 0.82, 4.0, 5.6, 6.6], "RPBE": [-0.08, 0.71, 5.2, 6.6, 7.5], "bonds_at_the_saddle": "O–C 2.00 Å", "log10_prefactor": 12.8}, {"step": "cyclo[CCH(O)CHCHCH]* → cyclo[C(O)CCHCHCH]* + H*", "times": "2", "rev-vdW-DF2": [-0.24, 0.44, 10.1, 10.7, 11.1], "r²SCAN+rVV10": [-0.45, 0.43, 10.3, 10.8, 11.2], "optB88-vdW": [-0.12, 0.53, 9.2, 10.0, 10.5], "RPBE": [0.1, 0.5, 9.5, 10.2, 10.7], "bonds_at_the_saddle": "C–H 1.53 Å", "log10_prefactor": 14.6}, {"step": "cyclo[C(O)CCHCHCH]* → CHCHCHCCO*", "times": "2", "rev-vdW-DF2": [0.61, 1.38, -0.4, 2.2, 3.9], "r²SCAN+rVV10": [0.66, 1.46, -1.2, 1.4, 3.3], "optB88-vdW": [0.59, 1.41, -0.7, 1.9, 3.7], "RPBE": [0.33, 1.24, 1.1, 3.4, 5.0], "bonds_at_the_saddle": "C–C 2.10 Å", "log10_prefactor": 14.3}, {"step": "CHCHCHCCO* → CHCHCHC* + CO*", "times": "2", "rev-vdW-DF2": [0.17, 0.8, 4.9, 6.3, 7.3], "r²SCAN+rVV10": [0.17, 0.88, 4.1, 5.7, 6.8], "optB88-vdW": [0.14, 0.77, 5.3, 6.6, 7.6], "RPBE": [0.06, 0.76, 5.4, 6.7, 7.7], "bonds_at_the_saddle": "C–C 1.98 Å", "log10_prefactor": 13.4}, {"step": "CHCHCHC* + O* → CHCHCHCO*", "times": "2", "rev-vdW-DF2": [-0.66, 0.86, 4.4, 6.0, 7.1], "r²SCAN+rVV10": [-0.52, 0.95, 3.4, 5.2, 6.4], "optB88-vdW": [-0.64, 0.86, 4.3, 5.9, 7.0], "RPBE": [-0.77, 0.89, 4.1, 5.7, 6.9], "bonds_at_the_saddle": "C–O 2.11 Å", "log10_prefactor": 13.5}, {"step": "CHCHCHCO* → CHCHCH* + CO*", "times": "2", "rev-vdW-DF2": [-0.06, 0.68, 6.5, 7.7, 8.6], "r²SCAN+rVV10": [-0.22, 0.62, 7.1, 8.2, 9.0], "optB88-vdW": [0.01, 0.74, 5.8, 7.1, 8.1], "RPBE": [-0.07, 0.67, 6.5, 7.7, 8.6], "bonds_at_the_saddle": "C–C 1.93 Å", "log10_prefactor": 13.7}, {"step": "CHCHCH* + O* → CHCHCHO*", "rev-vdW-DF2": [-0.64, 0.88, 3.8, 5.4, 6.6], "r²SCAN+rVV10": [-0.3, 1.11, 1.4, 3.4, 4.9], "optB88-vdW": [-0.71, 0.84, 4.2, 5.8, 6.9], "RPBE": [-0.99, 0.82, 4.4, 5.9, 7.0], "bonds_at_the_saddle": "C–O 2.02 Å", "log10_prefactor": 13.2}, {"step": "CHCHCHO* → CHCHCO* + H*", "rev-vdW-DF2": [0.5, 0.88, 5.5, 6.8, 7.8], "r²SCAN+rVV10": [0.43, 0.85, 5.8, 7.1, 8.0], "optB88-vdW": [0.56, 0.99, 4.3, 5.9, 7.0], "RPBE": [0.53, 0.96, 4.6, 6.1, 7.2], "bonds_at_the_saddle": "C–H 1.69 Å", "log10_prefactor": 14.6}, {"step": "cyclo[CCHCHCHCH]* + H* → (Cp)*", "times": "3", "rev-vdW-DF2": [-1.16, 0.7, 6.1, 7.4, 8.4], "r²SCAN+rVV10": [-1.08, 0.81, 5.0, 6.5, 7.6], "optB88-vdW": [-1.2, 0.72, 5.9, 7.3, 8.2], "RPBE": [-1.2, 0.69, 6.2, 7.5, 8.4], "bonds_at_the_saddle": "C–H 1.81 Å", "log10_prefactor": 13.6}, {"step": "CHCHCO* → C2H2* + CO*", "rev-vdW-DF2": [-0.36, 0.68, 6.0, 7.2, 8.0], "r²SCAN+rVV10": [-0.59, 0.57, 7.2, 8.1, 8.8], "optB88-vdW": [-0.28, 0.75, 5.2, 6.5, 7.5], "RPBE": [-0.29, 0.8, 4.7, 6.1, 7.1], "bonds_at_the_saddle": "C–C 1.83 Å", "log10_prefactor": 13.1}, {"step": "CHCHCH* + C2H2* → CHCHCHCHCH*", "rev-vdW-DF2": [-0.82, 0.55, 6.7, 7.8, 8.5], "r²SCAN+rVV10": [-0.67, 0.69, 5.2, 6.5, 7.4], "optB88-vdW": [-0.86, 0.53, 6.9, 7.9, 8.6], "RPBE": [-0.81, 0.6, 6.1, 7.3, 8.1], "bonds_at_the_saddle": "C–C 2.19 Å", "log10_prefactor": 12.6}, {"step": "CHCHCHCHCH* → (Cp)*", "rev-vdW-DF2": [-1.5, 0.43, 8.4, 9.2, 9.8], "r²SCAN+rVV10": [-1.31, 0.55, 7.2, 8.2, 8.9], "optB88-vdW": [-1.56, 0.45, 8.2, 9.1, 9.7], "RPBE": [-1.61, 0.46, 8.1, 8.9, 9.5], "bonds_at_the_saddle": "C–C 2.40 Å", "log10_prefactor": 13.0}, {"step": "CO* → CO(g)", "times": "5", "rev-vdW-DF2": [0.93, 0.93, 6.4, 7.9, 9.0], "r²SCAN+rVV10": [1.14, 1.14, 4.1, 6.1, 7.4], "optB88-vdW": [0.86, 0.86, 7.1, 8.5, 9.5], "RPBE": [0.47, 0.47, 11.2, 11.9, 12.4], "log10_prefactor": 16.1}, {"step": "H2O* → H2O(g)", "times": "5/2", "rev-vdW-DF2": [0.31, 0.31, 11.7, 12.1, 12.3], "r²SCAN+rVV10": [0.44, 0.44, 10.2, 10.8, 11.3], "optB88-vdW": [0.32, 0.32, 11.5, 11.9, 12.2], "RPBE": [-0.04, 0.0, 13.0, 13.1, 13.1], "log10_prefactor": 14.8}]}]}, "competing_reactions": {"fastest_steps_of_each_reactant_and_ligand": {"Cu(P(CH3)3)(Cp)*": [{"step": "Cu(P(CH3)3)(Cp)* → Cu(P(CH3)3)* + (Cp)*", "values": "as above"}, {"step": "Cu(P(CH3)3)(Cp)* + O* → Cu(P(CH3)3)* + cyclo[CH(O)CHCHCHCH]*", "note": "Its top isn't a converged saddle, but is held where a learned potential's was.", "rev-vdW-DF2": [0.36, 0.41, 7.3, 8.1, 8.7], "r²SCAN+rVV10": [0.5, 0.61, 5.2, 6.4, 7.2], "optB88-vdW": [0.43, 0.43, 7.5, 8.3, 8.9], "RPBE": [0.25, 0.26, 8.9, 9.5, 9.8], "log10_prefactor": 11.7}, {"step": "Cu(P(CH3)3)(Cp)* → Cu(Cp)* + P(CH3)3*", "rev-vdW-DF2": [-0.28, 0.41, 7.3, 8.1, 8.7], "r²SCAN+rVV10": [-0.3, 0.43, 7.0, 7.9, 8.4], "optB88-vdW": [-0.25, 0.4, 7.4, 8.2, 8.7], "RPBE": [-0.58, 0.52, 6.2, 7.1, 7.8], "bonds_at_the_saddle": "Cu–P 2.50 Å", "log10_prefactor": 11.7}, {"step": "Cu(P(CH3)3)(Cp)* → Cu(P(CH3)3)Cp(g)", "rev-vdW-DF2": [1.71, 1.71, -0.7, 2.4, 4.6], "r²SCAN+rVV10": [2.17, 2.17, -5.5, -1.6, 1.2], "optB88-vdW": [1.86, 1.86, -2.2, 1.1, 3.5], "RPBE": [-0.12, 0.0, 13.0, 13.1, 13.1], "log10_prefactor": 17.5}], "N2O*": [{"step": "N2O* → N2O(g)", "rev-vdW-DF2": [0.15, 0.15, 12.8, 12.9, 13.0], "r²SCAN+rVV10": [0.22, 0.22, 12.1, 12.3, 12.5], "optB88-vdW": [0.2, 0.2, 12.3, 12.5, 12.6], "RPBE": [-0.1, 0.0, 13.0, 13.1, 13.1], "log10_prefactor": 14.3}, {"step": "N2O* → N2* + O*", "values": "as above"}, {"step": "N2O* → NO* + N*", "rev-vdW-DF2": [0.86, 1.39, -3.2, -0.8, 0.9], "r²SCAN+rVV10": [0.58, 1.24, -1.7, 0.4, 2.0], "optB88-vdW": [0.89, 1.41, -3.4, -1.0, 0.8], "RPBE": [1.51, 1.96, -9.3, -5.8, -3.4], "bonds_at_the_saddle": "N–N 2.27 Å", "log10_prefactor": 11.4}], "P(CH3)3*": [{"step": "P(CH3)3* → P(CH3)3(g)", "values": "as above"}, {"step": "P(CH3)3* → P(CH3)2* + CH3*", "rev-vdW-DF2": [0.85, 1.66, -4.4, -1.4, 0.7], "r²SCAN+rVV10": [0.63, 1.66, -4.4, -1.4, 0.8], "optB88-vdW": [0.95, 1.71, -4.9, -1.8, 0.4], "RPBE": [1.01, 1.84, -6.2, -2.9, -0.5], "bonds_at_the_saddle": "C–P 2.58 Å", "log10_prefactor": 13.3}], "(Cp)*": [{"step": "(Cp)* + O* → cyclo[CCHCHCHCH]* + OH*", "values": "as above"}, {"step": "(Cp)* → cyclo[CCHCHCHCH]* + H*", "rev-vdW-DF2": [1.16, 1.86, -5.2, -2.1, 0.2], "r²SCAN+rVV10": [1.08, 1.89, -5.5, -2.3, 0.0], "optB88-vdW": [1.2, 1.93, -5.9, -2.6, -0.3], "RPBE": [1.2, 1.89, -5.5, -2.3, 0.0], "bonds_at_the_saddle": "C–H 1.81 Å", "log10_prefactor": 14.3}, {"step": "(Cp)* → CHCHCHCHCH*", "rev-vdW-DF2": [1.5, 1.93, -7.5, -4.0, -1.6], "r²SCAN+rVV10": [1.31, 1.86, -6.7, -3.4, -1.1], "optB88-vdW": [1.56, 2.01, -8.3, -4.7, -2.2], "RPBE": [1.61, 2.07, -9.0, -5.3, -2.7], "bonds_at_the_saddle": "C–C 2.40 Å", "log10_prefactor": 12.9}]}, "the_precursor_alone": {"about": "One dose and purge of the precursor on the clean face at 400 °C, in rev-vdW-DF2's simulation.", "gases_given_off_less_taken_up_per_nm2": {"Cu(P(CH3)3)Cp(g)": -4.4, "P(CH3)3(g)": 4.4, "CpH(g)": 1.5, "C2H2(g)": 0.018}, "left_on_each_nm2": {"(Cp)*": 1.7, "cyclo[CCHCHCHCH]*": 0.53, "Cu(cyclo[CCHCHCHCH])*": 0.43, "CHCCHCHC*": 0.19, "C2*": 0.088}, "one_of_its_routes": "Cu(P(CH3)3)Cp(g) → Cu(s) + P(CH3)3(g) + (Cp)*", "steps": [{"step": "Cu(P(CH3)3)Cp(g) → Cu(P(CH3)3)(Cp)*", "values": "as above"}, {"step": "Cu(P(CH3)3)(Cp)* → Cu(P(CH3)3)* + (Cp)*", "values": "as above"}, {"step": "Cu(P(CH3)3)* → Cu* + P(CH3)3*", "values": "as above"}, {"step": "P(CH3)3* → P(CH3)3(g)", "values": "as above"}, {"step": "Cu* → Cu(s)", "values": "as above"}]}, "by_thermodynamics": {"about": "Each reactant's most favourable overall reaction by itself or with the film, whatever its rate, among the calculated solids and this network's gases, by rev-vdW-DF2's free energy at 300 °C.", "Cu(P(CH3)3)Cp": {"reaction": "2 Cu(s) + Cu(P(CH3)3)Cp(g) → Cu3P(s) + 9/2 C(s) + 7/2 CH4(g)", "agreement": "The functionals agree on the sign at 300 °C, where they differ by up to 0.92 eV, or 18% of its mean size."}, "N2O": {"reaction": "2 Cu(s) + N2O(g) → Cu2O(s) + N2(g)", "agreement": "The functionals agree on the sign at 300 °C, where they differ by up to 0.58 eV, or 32% of its mean size."}}, "decomposition_in_the_gas": {"method": "Single points in Gaussian bases in our DFT code, on PBE0-D3(BJ) structures, for the single steps that a search with the learned potential OrbMol-v2 found likeliest. Saddles have transition-state theory's rates, and bonds that break without one a ceiling, from rejoining at every collision. The rates are for 10 Pa of the vapour in 100 Pa of N2, and are forward ones alone, so less is lost where the products rejoin. Surfaces, chains and routes of several steps aren't counted, and can be far faster. Against 5 measured rates of silanes' and aluminium alkyls' eliminations at high pressure, the rates were off by a mean factor of 18.1 in ωB97M-V, 19.8 in PBE0-D3(BJ) and 86.0 in r²SCAN-D4. As free-energy barriers, in ωB97M-V, 8 differences between them of over 0.2 eV (0.68 on average) were 29% off, and 100% had the right sign. So ωB97M-V missed our pass mark (tenfold, with differences under 50% off and 85% right in sign). No transition metal's rate was checked, nor the slowing at low pressure. These rates aren't in the simulation.", "Cu(P(CH3)3)Cp": {"fastest_at_400_°C": "Cu(P(CH3)3)Cp → CuCp + P(CH3)3", "doubts": ["Some of these results are doubtful; see the notes after them."], "log10 of a ceiling on the calculated channels' forward rate per second at 200, 300 and 400 °C": {"ωB97M-V": [-5.2, -1.2, 1.6], "PBE0-D3(BJ)": [-7.0, -2.7, 0.3], "r²SCAN-D4": [-10.7, -5.7, -2.3], "ωB97M(2)": [-9.4, -4.7, -1.4], "CCSD(T)": [-8.1, -3.6, -0.4]}, "notes_on_the_results": {"doubts": ["ωB97M-V's energy of Cu(P(CH3)3)Cp → CuCp + P(CH3)3 is 26 kJ/mol below CCSD(T)'s 240 (both electronic), so the main value is unsure."]}}, "N2O": {"fastest_at_400_°C": "N2O → N2 + O", "doubts": ["Some of these results are doubtful; see the notes after them."], "log10 of a ceiling on the calculated channels' forward rate per second at 200, 300 and 400 °C": {"ωB97M-V": [-8.2, -5.2, -3.2], "PBE0-D3(BJ)": [-12.3, -8.5, -5.9], "r²SCAN-D4": [-14.2, -10.2, -7.3], "ωB97M(2)": [-8.5, -5.5, -3.4], "CCSD(T)": [-7.4, -4.6, -2.6]}, "notes_on_the_results": {"doubts": ["The fastest channel, N2O → N2 + O, needs a change of spin, so its real rate may be lower by many powers of ten."]}}}}, "simulated_growth": {"about": "Simulated every 25 °C. Growth is the metal's atoms a nm² in the last cycle, and counts from 0.15. It's unlimited, as in chemical vapour deposition, if it's over 30 or if a dose of the precursor by itself still deposits over a quarter as much after 200 to 1,900 s of it, on the shared steps, which lack any traps or routes that this cycle's add. That deposit may then still be changing, by tenfold or more. What one reactant deposits otherwise is named at about that share, and etching is a net loss of the metal. Such rates assume an endless supply of gas. Self-limited growth needn't be saturated, since the cycle may clear the residues that stop a reactant by itself. A window is where growth is self-limited, the metal's share of the deposit is within 9 at.% of the film's, the precursor doesn't go on depositing with its residues, and no foreign solid is named. One is named only if it's favoured at the end of every dose (in unlimited growth, of the precursor's), among the elements and the incomplete set of compounds, nearly all binary, that were calculated. The face also has to hold over one atom a nm² of each of its foreign elements, even if only in whole ligands, so a solid may be favoured within a window too. Of several, the one that gains most for each of its atoms is named, though another may be more stable. Where the cycles swing, and no solid passes that test in all of them, one that passes it in over half of them is named. All four functionals put every checked deposition from a halide, a carbonyl or RuO4 too far uphill, by about half of its enthalpy's mean size, so a lack of growth, or etching, may be false even where they agree.", "doubt": "As the precursor lands, a ligand already lets go of much of its hold on the metal, so its binding includes that, and its first barriers aren't those of the whole molecule. Whether a search finds such a form is partly chance, and can make similar precursors' binding differ by over 2 eV. The precursor's carbon has no sink in the model's main runs, so any that stays shuts the face, and limits the growth by assumption. A lack of deposition by the precursor alone, or a window's upper end, is therefore no sign that it's stable. In the other limit, if its carbon can also become graphite with no barrier, which may be too easy, the precursor alone first goes on depositing at 400 °C in rev-vdW-DF2. Only bare C atoms and chains become graphite, so any other fragments can jam the face, and delay that by over 100 K. Near or below the simulated amounts of O*, DFT's layers rebuild the face or react, so their saturation is unsure, and a real face may go on reacting.", "rev-vdW-DF2": {"outcomes": {"50 to 125 °C": "no growth of Cu, with solid C favoured", "150 to 225 °C": "self-limited growth, with solid C favoured", "250 to 650 °C": "self-limited growth"}, "°C": [100, 150, 200, 250, 300, 350, 400], "Cu in a cycle": [0, 0.25, 2.2, 4.3, 4.5, 4.7, 5.2], "Cu from the precursor alone, with no sink for its carbon": [0, 0, 0, 0, 0.016, 0.029, 0.028], "Cu from the precursor alone, if its residues can form solids, and its carbon graphite, with no barrier": [0, 0, 0, 0, 0.016, 0.028, 0.22], "C left in broken ligands by its first dose": [0, 0, 0, 0.043, 0.81, 3.0, 6.0], "at_125_°C_where_the_cycles_give_no_growth": {"left_on_each_nm2": {"O*": 4.5, "cyclo[C(O)CCHCHCH]*": 3.1, "CCO*": 0.18, "C2*": 0.17}, "most_limiting_step": "CHCHCHCCO* → CHCHCHC* + CO*, in the dose and purge of N2O. Its barrier on the bare face is 0.80 eV. Made ten times faster both ways, it raises the growth a few cycles later from 0.022 to 0.043, the most of 27 tried that pile up no residue. Over the last 20 of 200 more cycles the mean growth is 0.043 with that haste, and 0.022 without."}}, "r²SCAN+rVV10": {"outcomes": {"50 to 175 °C": "no growth of Cu, with solid C favoured", "200 to 300 °C": "self-limited growth, with solid C favoured", "325 to 650 °C": "self-limited growth"}, "°C": [100, 150, 200, 250, 300, 350, 400], "Cu in a cycle": [0, 0.03, 0.24, 2.0, 4.7, 5.3, 6.0], "Cu from the precursor alone, with no sink for its carbon": [0, 0, 0, 0, 0.015, 0.024, 0.027], "Cu from the precursor alone, if its residues can form solids, and its carbon graphite, with no barrier": [0, 0, 0, 0, 0.016, 0.02, 0.65], "earlier_cycles_that_did_grow_where_the_last_doesn't,_if_ten_or_more": {"175 °C": 17}, "C left in broken ligands by its first dose": [0, 0, 0, 0.035, 0.71, 2.8, 5.6], "at_175_°C_where_the_cycles_give_no_growth": {"left_on_each_nm2": {"CCO*": 9.1, "O*": 5.5, "C2*": 0.24, "CHCHCCO*": 0.14}, "most_limiting_step": "N2O* → N2* + O*, in the dose and purge of N2O. Its barrier on the bare face is 0.14 eV. Made ten times faster both ways, it raises the growth a few cycles later from 0.068 to 0.25, the most of 36 tried that pile up no residue. Over the last 20 of 200 more cycles the mean growth is 0.26 with that haste, and 0.067 without."}}, "optB88-vdW": {"outcomes": {"50 to 125 °C": "no growth of Cu, with solid C favoured", "150 to 225 °C": "self-limited growth, with solid C favoured", "250 to 650 °C": "self-limited growth"}, "°C": [100, 150, 200, 250, 300, 350, 400], "Cu in a cycle": [0, 0.16, 2.5, 4.6, 4.8, 5.0, 5.5], "Cu from the precursor alone, with no sink for its carbon": [0, 0, 0, 0, 0.0084, 0.028, 0.026], "Cu from the precursor alone, if its residues can form solids, and its carbon graphite, with no barrier": [0, 0, 0, 0, 0.0084, 0.024, 0.15], "C left in broken ligands by its first dose": [0, 0, 0, 0.014, 0.3, 2.2, 5.8], "at_125_°C_where_the_cycles_give_no_growth": {"left_on_each_nm2": {"O*": 6.8, "cyclo[C(O)CCHCHCH]*": 2.7, "CCO*": 0.97, "C2*": 0.46}, "most_limiting_step": "cyclo[C(O)CCHCHCH]* → CHCHCHCCO*, in the dose and purge of N2O. Its barrier on the bare face is 1.41 eV. Made ten times faster both ways, it raises the growth a few cycles later from 0.017 to 0.09, the most of 34 tried that pile up no residue. Over the last 20 of 200 more cycles the mean growth is 0.049 with that haste, and 0.015 without."}}, "RPBE": {"outcomes": {"50 to 650 °C": "no growth of Cu"}, "°C": [100, 150, 200, 250, 300, 350, 400], "Cu in a cycle": [0, 0, 0, 0, 0, 0, 0.0062], "Cu from the precursor alone, with no sink for its carbon": [0, 0, 0, 0, 0, 0, 0], "Cu from the precursor alone, if its residues can form solids, and its carbon graphite, with no barrier": [0, 0, 0, 0, 0, 0, 0], "C left in broken ligands by its first dose": [0, 0, 0, 0, 0, 0, 0], "at_400_°C_where_the_cycles_give_no_growth": {"left_on_each_nm2": {}, "most_limiting_step": "N2O* → N2* + O*, in the dose and purge of N2O. Its barrier on the bare face is 0.76 eV. Made ten times faster both ways, it raises the growth a few cycles later from 0.0062 to 0.013, the most of 23 tried that pile up no residue. Over the last 20 of 200 more cycles the mean growth is 0.013 with that haste, and 0.0062 without."}}, "rev-vdW-DF2, if every adsorbate crowds every other": {"50 to 200 °C": "no growth of Cu, with solid C favoured", "225 °C": "self-limited growth, with solid C favoured", "250 to 350 °C": "self-limited growth", "375 °C": "no growth of Cu, with solid Cu2O favoured", "400 to 650 °C": "self-limited growth"}}, "one_simulated_cycle": {"about": "Cycle 23 of rev-vdW-DF2's simulation at 325 °C, on each nm². Only the largest amounts are given.", "doses": [{"dose": "Cu(P(CH3)3)Cp", "gases_given_off_less_taken_up": {"Cu(P(CH3)3)Cp(g)": -4.6, "P(CH3)3(g)": 4.6, "CO(g)": 3.6, "H2O(g)": 2.6, "C2H2(g)": 0.78, "CpH(g)": 0.22, "CH3CCH(g)": 0.13}, "left_after_its_purge": {"(Cp)*": 1.6, "CHCHCHC*": 0.94, "Cu(cyclo[CCHCHCHCH])*": 0.6, "cyclo[CCHCHCHCH]*": 0.2, "C2*": 0.1, "CCO*": 0.053}}, {"dose": "N2O", "gases_given_off_less_taken_up": {"N2O(g)": -20, "N2(g)": 20, "CO(g)": 8.8, "H2O(g)": 3.2, "C2H2(g)": 1.9, "CO2(g)": 0.5, "CpH(g)": 0.44}, "left_after_its_purge": {"O*": 6.6}}]}, "simulated_window_up_to_400_°C": {"rev-vdW-DF2": "250 to 400 °C", "r²SCAN+rVV10": "325 to 400 °C", "optB88-vdW": "250 to 400 °C", "RPBE": "none", "agreement": "The functionals disagree on whether there is one.", "rev-vdW-DF2, if every adsorbate crowds every other": "250 to 350 and 400 °C", "what the precursor's own deposition leaves of each window if its carbon can also become graphite with no barrier": {"rev-vdW-DF2": "250 to 400 °C", "r²SCAN+rVV10": "325 to 400 °C", "optB88-vdW": "250 to 400 °C"}, "caveat": "Within rev-vdW-DF2's window, a long dose of the precursor by itself favours solid C. It might go on decomposing on that solid, which the model can't show, so a real window may end far lower.", "solids_within_a_cycle": "At 325 °C rev-vdW-DF2 favours solid C after Cu(P(CH3)3)Cp, by 1.79 eV an atom; and Cu2O after N2O, by 0.05 eV an atom. The model keeps such atoms on top, for another dose to remove, so a real film may be less pure, or that solid.", "self-limited growth, without the window's other conditions": {"rev-vdW-DF2": "150 to 400 °C", "r²SCAN+rVV10": "200 to 400 °C", "optB88-vdW": "150 to 400 °C", "RPBE": "none"}}}